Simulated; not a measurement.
{"formula": "TmBi2O4Br", "space_group": "P4/mmm", "property": "band gap", "method": {"name": "HSE06, without phonons or spin–orbit coupling, but for the values that name the coupling", "program": "our DFT code", "known_error": "In our tests on 56 compounds of Tl, Pb or Bi, HSE06 without spin–orbit coupling missed the measured gap by 0.5 eV on average, and was usually too wide."}, "notes": ["Real 4f levels can lie within the gap, and absorb light below it.", "In our tests on 16 gaps under 4 eV, HSE06 with the coupling was 0.2 eV narrower than measured on average, and it can be 1 eV narrower in an ionic crystal.", "The remaining notes are on the crystal's structure and ground state.", "Tm is calculated as trivalent, with its 4f electrons held in the core, so their moment and levels are left out. Its PAW file is pslibrary's, regenerated with an added f projector that was set by agreement with VASP.", "The ground state's values with spin–orbit coupling are our DFT code's without it, plus the changes that VASP finds in r²SCAN, since our DFT code can't add it with our PAW files that hold 4f electrons in the core."], "caution": "The crystal's structure or ground state is in some doubt; see the notes after the results.", "structure": {"cell": {"a": 3.848, "c": 9.235}, "sites": [["Tm", "1a", 0, 0, 0], ["Bi", "2h", 0.5, 0.5, 0.2661], ["O", "4i", 0, 0.5, 0.1452], ["Br", "1b", 0, 0, 0.5]], "relaxed_in": "r²SCAN", "starting_structure": "a measured one from the Crystallography Open Database"}, "values": {"band_gap_eV": 2.37, "gap_type": "indirect", "valence_top_at": "R", "conduction_bottom_at": "Γ", "least_direct_gap_eV": 2.86, "least_direct_gap_at": "Γ", "band_gap_with_spin_orbit_eV": 2.18, "least_direct_gap_with_spin_orbit_eV": 2.69}, "ground_state": {"method": "r²SCAN", "program": "our DFT code", "energy_above_hull_meV_per_atom": 0, "band_gap_eV": 1.88, "band_gap_with_spin_orbit_eV": 1.7, "magnetic_order_without_4f_moments": "none"}, "notes_on_the_results": {"notes": ["The gap with spin–orbit coupling is HSE06's, less the 0.19 eV that the coupling takes from the gap in VASP's r²SCAN on this structure. That is only an estimate, and may be too wide, since VASP's band edges weren't searched for. The least direct gap with it is estimated in the same way. The coupling can't be added in our DFT code, since our PAW files with 4f electrons in the core are only scalar-relativistic.", "The remaining notes are on the crystal's structure and ground state.", "The ground state's band edges weren't searched for again with spin–orbit coupling, so its gap with that may be too wide."]}, "run_times": {"this_property": ["Our DFT code, HSE06 single point with band energies (8 atoms, 72 k-points, bands at 4 k-points): 39 s on 16 vCPUs (AMD EPYC)."]}}